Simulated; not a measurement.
{"formula": "LiPrGe", "space_group": "P-62m", "property": "Seebeck coefficient against doping and temperature", "of": {"carriers": "holes"}, "method": {"name": "Boltzmann equation at a constant relaxation time, on r²SCAN's bands with spin–orbit coupling", "program": "VASP 6.6.1 and BoltzTraP2 26.3.1", "known_error": "In our tests on six undoped semimetals at 300 K, it had the wrong sign in four, and missed the measured coefficients by 9 to 177 μV/K. In later tests with our DFT code on ScAs and WSi₂, whose bands overlap by over 1 eV, it had the right signs, and missed their small coefficients by up to 7 μV/K. In our tests on 18 doped crystals with gaps under 1 eV in r²SCAN, it missed 76 measured coefficients by 24 μV/K in the median, and nine in ten by under 100."}, "notes": ["The bands are VASP's, with its own PAW files, since our DFT code can't give spin–orbit coupling with the PAW files that we made to hold 4f in the core. So their gap without the coupling can differ from the ground state's.", "BoltzTraP2 interpolated the bands from 195 k-points that symmetry leaves distinct, and misses further points near the edges by about 2 meV.", "Each mass is that of one parabolic band with as many holes and the same conductivity or Seebeck coefficient. Those are of the holes alone, and count the undoped crystal's own among them.", "The values without an axis are for grains of all orientations side by side.", "While one sign of carrier conducts, the coefficient depends on how the relaxation time changes with energy, and not on its length. The second set of values has scattering in proportion to the density of states, which in doped crystals missed measurements by more, nearly always falling short, and sometimes had the wrong sign. Among undoped semimetals it had the measured sign in CoSi, NbP, NbAs, TaAs and ScAs, but on r²SCAN's bands not in Fe₂VAl.", "Doping only moves the Fermi level in the static crystal's bands, which is crude at 10²¹ per cm³. Phonon drag and polarons are left out, and whether the crystal can be so doped or so heated isn't calculated.", "The remaining notes are on the crystal's structure and ground state.", "Pr is calculated as trivalent, with its 4f electrons held in the core, so their moment and levels are left out. Its PAW file is pslibrary's, regenerated with an added f projector that was set by agreement with VASP."], "caution": "Some of these results are doubtful; see the notes after them.", "values": {"net_doping_per_cm3": [1e+18, 1e+19, 1e+20, 1e+21], "seebeck_coefficient_microvolt_per_K": {"300 K": [-40, 5, 93, 60], "600 K": [-38, -28, 69, 101], "900 K": [-28, -24, 19, 122]}, "seebeck_coefficient_with_scattering_by_density_of_states_microvolt_per_K": {"300 K": [-59, -66, -18, -17], "600 K": [-48, -51, -66, -38], "900 K": [-40, -41, -53, -60]}, "seebeck_coefficient_by_axis_microvolt_per_K": {"a": {"300 K": [-13, 31, 90, 47], "600 K": [-14, -4, 84, 83], "900 K": [-4, 0, 40, 106]}, "c": {"300 K": [-51, -7, 94, 66], "600 K": [-46, -37, 63, 108], "900 K": [-36, -32, 12, 128]}}, "conductivity_over_relaxation_time_1e18_per_ohm_m_s": {"300 K": [4.5, 4.3, 9.6, 38], "600 K": [9.9, 9.6, 10, 34], "900 K": [16, 15, 15, 31]}, "conductivity_over_relaxation_time_by_axis_1e18_per_ohm_m_s": {"a": {"300 K": [1.9, 1.9, 4.6, 18], "600 K": [4.0, 3.9, 4.5, 15], "900 K": [6.0, 5.9, 6.0, 13]}, "c": {"300 K": [9.7, 9.0, 20, 77], "600 K": [22, 21, 21, 72], "900 K": [35, 34, 33, 68]}}, "undoped_seebeck_coefficient_microvolt_per_K": {"300 K": -45, "600 K": -39, "900 K": -28}, "undoped_seebeck_coefficient_with_scattering_by_density_of_states_microvolt_per_K": {"300 K": -58, "600 K": -48, "900 K": -40}, "undoped_seebeck_coefficient_by_axis_microvolt_per_K": {"a": {"300 K": -18, "600 K": -16, "900 K": -4}, "c": {"300 K": -56, "600 K": -47, "900 K": -37}}, "undoped_conductivity_over_relaxation_time_1e18_per_ohm_m_s": {"300 K": 4.6, "600 K": 9.9, "900 K": 16}, "undoped_conductivity_over_relaxation_time_by_axis_1e18_per_ohm_m_s": {"a": {"300 K": 1.9, "600 K": 4.0, "900 K": 6.0}, "c": {"300 K": 9.9, "600 K": 22, "900 K": 35}}, "undoped_carriers_of_each_sign_per_cm3": {"300 K": 1e+19, "600 K": 4e+19, "900 K": 1e+20}, "fermi_level_below_the_valence_band_top_eV": {"300 K": [-0.01, 0.0, 0.07, 0.21], "600 K": [-0.04, -0.03, 0.02, 0.18], "900 K": [-0.07, -0.06, -0.02, 0.15]}, "conductivity_mass_in_electron_masses": {"300 K": [0.23, 0.24, 0.3, 0.75], "600 K": [0.42, 0.43, 0.47, 0.83], "900 K": [0.66, 0.66, 0.69, 0.94]}, "seebeck_mass_in_electron_masses": {"300 K": [0.86, 0.86, 0.83, 2.0], "600 K": [1.1, 1.1, 1.2, 1.9], "900 K": [1.5, 1.5, 1.5, 1.9]}, "highest_power_factor_over_relaxation_time_1e10_W_per_m_K2_s": {"300 K": 14, "600 K": 35, "900 K": 47}, "doping_at_that_power_factor_per_cm3": {"300 K": 1e+21, "600 K": 1e+21, "900 K": 1e+21}, "seebeck_coefficient_at_that_power_factor_microvolt_per_K": {"300 K": 60, "600 K": 101, "900 K": 122}, "with_a_coefficient_of_at_least_100_microvolt_per_K": {"highest_power_factor_over_relaxation_time_1e10_W_per_m_K2_s": {"300 K": 7.4}, "doping_at_that_power_factor_per_cm3": {"300 K": 7e+19}, "seebeck_coefficient_at_that_power_factor_microvolt_per_K": {"300 K": 100}}, "overlap_of_these_bands_eV": 0.02}, "structure": {"cell": {"a": 7.377, "c": 4.382}, "sites": [["Li", "3f", 0.2325, 0, 0], ["Pr", "3g", 0.5831, 0, 0.5], ["Ge", "1b", 0, 0, 0.5], ["Ge", "2c", "1/3", "2/3", 0]], "relaxed_in": "r²SCAN", "starting_structure": "a calculated one from the Materials Project"}, "ground_state": {"method": "r²SCAN", "program": "our DFT code", "energy_above_hull_meV_per_atom": 0, "magnetic_order_without_4f_moments": "none"}, "notes_on_the_results": {"notes": ["The undoped crystal's own electrons and holes change the coefficient by 10 μV/K or more up to 10²⁰ per cm³ at 300 K, up to 10²⁰ at 600 K and up to 10²¹ at 900 K, and the second set's often at heavier doping and lower temperature too. Those values, of which some even have their sign reversed, hang on the overlap, and on giving electrons and holes the same relaxation time. r²SCAN can close a real gap. In our DFT code and without spin–orbit coupling, HSE06 gives these bands no gap.", "The bands have an overlap of 0.02 eV, against a gap or overlap of under 0.05 eV without spin–orbit coupling. A narrow gap or an overlap can change much with the method, and these results with it. The 4f electrons of Pr are held in the core. That leaves out their moments, which would scatter the carriers, and their levels, which may lie in the gap and trap them.", "Within 0.3 eV of their top, the valence bands have maxima at a point near k = (0.22, 0, 0) (6 valleys), at Γ (one valley, 0.01 eV lower), at Γ (one valley, 0.10 eV lower), at a point near k = (0.5, 0, 0.1) (6 valleys, in one spin–orbit branch, 0.13 eV lower) and further off at other points. Here k is in the reciprocal axes of the conventional cell. Valleys with a barrier of under 15 meV between them count as one. Where the coupling parts the spins, a valley that is named for a point may lie beside it.", "If the real crystal has a gap, even HSE06 may leave it too narrow or closed, since the structure was relaxed without one, which can move the bonds that set it.", "The undoped values hang on the overlap, and the coefficient above all on the assumption that electrons and holes have the same relaxation time.", "The highest power factor is sought among the dopings of 10¹⁷ to 10²¹ per cm³ that give the coefficient the carriers' own sign, and leave the Fermi level within 0.5 eV of the overlap. At 300, 600 and 900 K it is still rising at one of those limits. At 300 K its coefficient is under 100 μV/K in size, so the carriers' own conduction of heat would leave a poor thermoelectric.", "The remaining notes are on the crystal's structure and ground state.", "The ground state's bands, in r²SCAN, touch or overlap only slightly, and that functional can close a real gap."]}, "run_times": {"this_property": ["VASP, r²SCAN single point, 3 runs (9 atoms): from 59 s (45 k-points, light settings) to 3.6 min (324 k-points) on 4 vCPUs (Intel Xeon), summing to 7.2 min.", "VASP, r²SCAN single point with band energies (9 atoms, 243 k-points, bands at 310 k-points): 9.7 min on 16 vCPUs (Intel Xeon).", "VASP, r²SCAN+SOC single point with band energies, 4 runs (9 atoms, 360 k-points): from 24 min (bands at 25 k-points) to 31 min (bands at 71 k-points) on 16 vCPUs, summing to 1.8 h.", "BoltzTraP2, band interpolation and Boltzmann transport (9 atoms, 18 bands, 195 irreducible k-points): 17 s on 4 vCPUs (AMD EPYC).", "BoltzTraP2, band interpolation and search for valleys (9 atoms, 18 bands, 195 irreducible k-points): 12 s on 4 vCPUs (AMD EPYC).", "Together these used 33 vCPU-hours."]}}